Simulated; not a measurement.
{"formula": "Pt4Cu5Al", "space_group": "P-1", "property": "orbital make-up of the electronic states", "method": {"name": "r²SCAN, with Löwdin's projections of the states", "program": "our DFT code", "known_error": "In our tests on 61 crystals, our DFT code and VASP agreed within 0.05 eV on a centre and 1 point on a share nine times in ten, but another choice of orbitals often changes a share by 10 to 60% of itself, and typically moves a centre by 0.1 eV, or by 0.3 for an early metal's d and 0.7 for a metal's p."}, "notes": ["Our DFT code projects the states on free atoms' orbitals, made orthogonal by Löwdin's method, and our own script averages over energy, so counts and shares are approximate.", "A shell's centre is the mean energy of the middle 80% of its filled states, over all its element's atoms, and its marks are the means around their 10% and 90% points. Its count includes its share of the bonds, so a formally empty shell has one too.", "Energies are from the Fermi level, and states are counted down to −12 eV, or −17 for Al 3p. A shell may have gaps between its marks, so its centre is a mean and needn't be a level. Weight in a distant band can pull a mark far out, and the centre too.", "Densities of states are of both spins, and are converged to about 5%, except beside narrow peaks and in dips. Those at the Fermi level are averaged over about 0.1 eV, so beside a steep edge they take in its tail.", "The rest of the states lies in shells that aren't named, such as most elements' outer s, or in no orbital, as between the atoms. Most metals' empty p shells aren't projected on, so their neighbours' counts and shares take in part of that weight.", "These states are calculated without spin–orbit coupling, which would split Pt 5d."], "values": {"filled_shells": {"Pt 5d": {"electrons_per_atom": 9.2, "centre_eV": -3.34, "lower_mark_eV": -5.6, "upper_mark_eV": -0.9}, "Cu 3d": {"electrons_per_atom": 9.7, "centre_eV": -2.58, "lower_mark_eV": -4.4, "upper_mark_eV": -1.2}, "Al 3p": {"electrons_per_atom": 2.4, "centre_eV": -4.64, "lower_mark_eV": -7.3, "upper_mark_eV": -1.1}}, "states_at_the_fermi_level_per_eV_per_atom": 0.34, "mean_states_per_eV_per_atom_in_ranges_from_the_fermi_level": {"−1.5 to 0 eV": 1.13, "−0.3 to 0 eV": 0.39, "0 to 0.3 eV": 0.28, "0 to 1.5 eV": 0.25}, "shares_at_the_fermi_level_percent": {"Pt 5d": 41, "Cu 3d": 23, "Al 3p": 8, "the rest": 28}, "states_at_the_fermi_level_per_eV_per_atom_of_its_element": {"Pt 5d": 0.35, "Cu 3d": 0.16, "Al 3p": 0.25}}, "structure": {"cell": {"a": 4.427, "b": 5.271, "c": 6.134, "alpha": 76.04, "beta": 74.06, "gamma": 78.96}, "sites": [["Pt", "2i", 0.1849, 0.7947, 0.6114], ["Pt", "2i", 0.386, 0.6032, 0.1983], ["Cu", "1a", 0, 0, 0], ["Cu", "2i", 0.2117, 0.2881, 0.601], ["Cu", "2i", 0.4108, 0.0909, 0.1976], ["Al", "1c", 0, 0.5, 0]], "relaxed_in": "r²SCAN", "starting_structure": "a calculated one from the Alexandria database"}, "ground_state": {"method": "r²SCAN", "program": "our DFT code", "energy_above_hull_meV_per_atom": 29, "magnetic_order": "none"}, "notes_on_the_results": {"notes": ["Within 1.5 eV of the Fermi level the density of states, per eV and atom and averaged over about 0.1 eV, is highest (2.12) at the lower end of that range. Within 1.5 eV of the Fermi level it is lowest (0.21) at +0.95 eV."]}, "run_times": {"this_property": ["Our DFT code, r²SCAN single point with density of states (10 atoms, 378 k-points, 2,496-point k-mesh for the density of states): 91 s on 16 vCPUs (AMD EPYC)."]}}